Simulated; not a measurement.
{"formula": "WIr3", "space_group": "P6_3/mmc", "property": "Raman spectrum", "method": {"name": "harmonic modes at Γ, from force constants by perturbation theory in r²SCAN", "program": "The DFT code, with our own scripts for the modes and their symmetries", "known_error": "In our tests on 8 metals, half of 23 measured Raman lines were met within 2.1%, but three were 13 to 15% off."}, "notes": ["The lines' areas aren't calculated.", "The k-points can move a metal's low modes far: in our tests a denser mesh raised one by half in one metal, and made a large imaginary one real in another.", "The values leave out spin–orbit coupling."], "caution": "Some of these results are doubtful; see the notes after them.", "structure": {"cell": {"a": 5.508, "c": 4.397}, "sites": [["W", "2c", "1/3", "2/3", 0.25], ["Ir", "6h", 0.8336, 0.6672, 0.25]], "relaxed_in": "r²SCAN", "starting_structure": "a measured one from the Crystallography Open Database"}, "values": {"lines_allowed_by_symmetry": 5, "strongest_line_cm-1": null, "strongest_line_percent_of_area": null, "strongest_line_efficiency_1e-9_per_cm_per_sr": null, "total_efficiency_1e-9_per_cm_per_sr": null, "lines": [{"frequency_cm-1": 114, "symmetry": "E2g", "kinetic_energy_and_motion": "W 51%, Ir 49%"}, {"frequency_cm-1": 139, "symmetry": "E1g", "kinetic_energy_and_motion": "Ir 100%"}, {"frequency_cm-1": 151, "symmetry": "E2g", "kinetic_energy_and_motion": "Ir 69%, W 31%"}, {"frequency_cm-1": 183, "symmetry": "E2g", "kinetic_energy_and_motion": "Ir 81%, W 19%"}, {"frequency_cm-1": 199, "symmetry": "A1g", "kinetic_energy_and_motion": "Ir 100%"}], "optical_modes_by_where_symmetry_allows_them": {"Raman": "A1g + E1g + 3E2g", "infrared": "A2u + 2E1u", "neither Raman nor infrared": "A2g + 2B1g + B1u + B2u + E2u"}}, "ground_state": {"method": "r²SCAN", "program": "dft", "energy_above_hull_meV_per_atom": 0, "magnetic_order": "none"}, "notes_on_the_results": {"notes": ["In r²SCAN the crystal has no gap, so any laser would be in resonance.", "A separate calculation of its harmonic spectrum, by frozen waves, found no imaginary mode at its own wavevectors."]}, "run_times": {"this_property": ["r²SCAN DFPT Γ-point phonons with their ground state (8 atoms, 891 k-points): 5.5 min on 16 vCPUs (AMD EPYC)."]}}